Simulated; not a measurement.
{"formula": "Lu3O4Br", "space_group": "Cmcm", "property": "relaxed structure and formation energy", "method": {"name": "r²SCAN", "program": "dft", "known_error": "On oxides and halides in our tests, it missed measured formation enthalpies by 0.07 eV per atom and volumes by 1% on average. Its competing phases and elements may have used any of our builds. Put on one zero, their energies agreed within 0.13 meV per atom in nine of ten, but about one magnetic run in fifty ended in another state."}, "notes": ["A learned potential took the relaxation's first steps, and DFT finished it. No distortion of lower symmetry was looked for, except any that an order of spins or orbitals brings, so the crystal may be unstable against one.", "The hull is built from a list of measured and predicted phases of these elements, in the same method. Most of those were relaxed by a learned potential and then loosely by DFT, which in a few left the potential's cell as it was.", "A label such as Lu1 counts that element's sites, in the structure's order.", "Our list of phases has no other structure of this formula, so none was compared.", "The gap in r²SCAN is typically 20 to 30% too narrow, by our tests."], "structure": {"cell": {"a": 3.989, "b": 11.442, "c": 11.357}, "sites": [["Lu", "4c", 0, 0.3821, 0.25], ["Lu", "8f", 0, 0.3127, 0.6035], ["O", "4c", 0, 0.5671, 0.25], ["O", "4c", 0, 0.8113, 0.25], ["O", "8f", 0, 0.2706, 0.0899], ["Br", "4a", 0, 0, 0]], "relaxed_in": "r²SCAN", "before_relaxation": {"source": "a guess, made by putting other elements into another crystal's structure, and relaxing or resizing it with learned potentials", "space_group": "Cmcm", "cell": {"a": 3.979, "b": 11.452, "c": 11.361}, "sites": [["Lu", "4c", 0, 0.382, 0.25], ["Lu", "8f", 0, 0.3126, 0.6038], ["O", "4c", 0, 0.5665, 0.25], ["O", "4c", 0, 0.8117, 0.25], ["O", "8f", 0, 0.271, 0.0898], ["Br", "4a", 0, 0, 0]]}}, "values": {"formation_energy_eV_per_atom": -3.586, "energy_above_hull_meV_per_atom": 10, "cohesive_energy_eV_per_atom": 6.8, "band_gap_eV": 4.76, "gap_is_direct": true, "least_direct_gap_eV": 4.76, "density_g_per_cm3": 8.57, "volume_Å3_per_atom": 16.2, "magnetic_order": "none", "dimensions_of_bonding": 3, "is_polar": false, "nearest_neighbours_Å": {"Lu–O": 2.12, "Lu–Br": 3.15}, "neighbours": {"Lu1": "5 O (1 at 2.12, 2 at 2.15 and 2 at 2.22 Å)", "Lu2": "5 O at 2.16 to 2.25 Å and 2 Br at 3.15 Å [1 more Br at 3.77 Å]", "O1": "3 Lu (1 at 2.12 and 2 at 2.16 Å)", "O2": "4 Lu (2 at 2.15 and 2 at 2.19 Å)", "O3": "4 Lu (3 at 2.22 and 1 at 2.25 Å)", "Br": "4 Lu at 3.15 Å"}, "shortest_distances_of_other_pairs_Å": {"Lu–Lu": 3.33}, "lowest_mixture_of_other_formulas": [{"formula": "Lu2O3", "space_group": "Ia-3", "share_of_atoms": 0.625, "formation_energy_eV_per_atom": -3.86, "structure_is_from": "the Materials Project"}, {"formula": "LuOBr", "space_group": "R-3m", "share_of_atoms": 0.375, "formation_energy_eV_per_atom": -3.156, "structure_is_from": "Alexandria"}], "energy_above_that_mixture_meV_per_atom": 10}, "notes_on_the_results": {"notes": ["Through its 5 O, Lu1 shares edges with 4 Lu, and corners with 6 Lu (Lu–O–Lu 130 to 136°). Through its 5 O and 2 Br, Lu2 shares edges with 8 Lu, and corners with 4 Lu.", "The formation energy is relative to hcp Lu (ferromagnetic in r²SCAN, unlike the real metal; the moments lower that metal by about 25 meV per Lu atom), O₂ molecules and solid Br₂.", "The LuOBr in the mixture lies 16 meV per atom below a measured form, which is in space group P4/nmm (COD 2214421).", "The relaxed crystal is itself among the listed phases, one built by analogy with a form of Y₃O₄Br.", "No moments survive from a start with parallel spins.", "The band gap is direct, at Γ."]}, "run_times": {"relaxation_and_ground_state": ["The learned potential PET-MAD, first guess at the structure, which DFT may not use (16 atoms): 13 s on 4 vCPUs (AMD EPYC).", "r²SCAN single point, 2 runs (16 atoms): 34 s (40 k-points, spin-polarised) and 43 s (180 k-points) on 4 vCPUs (Intel Xeon).", "r²SCAN relaxation (16 atoms, 40 k-points, 5 steps): 27 s on 4 vCPUs (Intel Xeon).", "r²SCAN single point with band energies (16 atoms, 40 k-points, bands at 50 k-points): 19 s on 16 vCPUs (Intel Xeon).", "r²SCAN single point with band energies (16 atoms, 40 k-points, bands at 4 k-points): 14 s on 4 vCPUs (Intel Xeon).", "Together these used 14 vCPU-minutes."]}}